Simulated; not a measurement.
{"formula": "SrNi4Ge2", "space_group": "I4/mcm", "property": "plasma frequency and Fermi velocity", "method": {"name": "r²SCAN", "program": "The DFT code and BoltzTraP2 26.3.1", "known_error": "In our tests on 28 metals, its plasma frequencies missed the measured ones by 13% in the median and were mostly too high, most of all in the magnets Fe and FeSn, at 1.7 and 2.6 times the measured."}, "notes": ["BoltzTraP2 interpolated the bands from 4531 irreducible k-points. The sums over the Fermi surface are at 300 K, without spin–orbit coupling. The plasma frequency is Drude's, unscreened. All electrons are taken to have one mean free path λ, which isn't calculated. Correlations that make electrons heavier are left out."], "values": {"plasma_frequency_eV": 3.71, "rms_fermi_velocity_1e5_m_per_s": 3.6, "resistivity_times_mean_free_path_1e-16_ohm_m2": 13.4, "lowest_plasma_frequency_eV": 3.24, "highest_plasma_frequency_eV": 4.5, "resistivity_times_mean_free_path_along_best_axis_1e-16_ohm_m2": 8.88, "resistivity_times_mean_free_path_along_worst_axis_1e-16_ohm_m2": 18.0}, "structure": {"cell": {"a": 7.543, "c": 7.25}, "sites": [["Sr", "4a", 0, 0, 0.25], ["Ni", "16l", 0.1411, 0.6411, 0.1629], ["Ge", "8h", 0.3452, 0.8452, 0]], "relaxed_in": "r²SCAN", "starting_structure": "a calculated one, made by putting other elements into a structure from the Materials Project or the Crystallography Open Database and relaxing it with the learned potential PET-OMat"}, "ground_state": {"method": "r²SCAN", "program": "dft", "energy_above_hull_meV_per_atom": 67, "magnetic_order": "none"}, "notes_on_the_results": {"notes": ["The plasma frequency is 3.24 eV in the ab plane and 4.50 along c, with a root mean square of 3.71. On their own k-mesh, these sums have 0.60 states per eV and atom at the Fermi level.", "The resistivity times λ is 18.0 × 10⁻¹⁶ Ω m² in the ab plane and 8.88 along c, with a harmonic mean of 13.4."]}, "run_times": {"this_property": ["r²SCAN single point with band energies (14 atoms, 6×6×6 k-mesh, bands at 40 k-points): 24 s on 4 vCPUs (AMD EPYC).", "r²SCAN single point with band energies, 16 runs (14 atoms, 6×6×6 k-mesh): from 12 s (bands at 102 k-points) to 39 s (bands at 755 k-points) on 16 vCPUs, summing to 8.2 min.", "BoltzTraP2, band interpolation and Boltzmann transport, 5 runs (14 atoms): from 5 s (8 bands, 40 irreducible k-points) to 24 s (10 bands, 1,639 irreducible k-points) on 4 vCPUs (AMD EPYC), summing to 47 s.", "BoltzTraP2, band interpolation and Boltzmann transport (14 atoms, 10 bands, 4,531 irreducible k-points): 1.9 min on 32 vCPUs (Intel Xeon).", "Together these used 3.3 vCPU-hours."]}}